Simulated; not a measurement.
{"formula": "YAsS4", "space_group": "P-1", "property": "electric field gradients and quadrupole couplings", "method": {"name": "r²SCAN+rVV10", "program": "dft", "known_error": "In our tests on 74 crystals, 83 quadrupole couplings of various elements lay typically 10% from the measured ones, and within 25% four times in five, though small ones can be far off."}, "notes": ["The gradients are for atoms at rest. Vzz is the tensor's principal value of largest size. A coupling is the size of eQVzz/h, for the isotope's tabulated quadrupole moment Q (Stone, IAEA, INDC(NDS)-0833, 2021). A site's number counts its element's sites in the structure's order.", "The remaining notes are on the crystal's structure and ground state.", "The gap in r²SCAN+rVV10 is typically 20 to 30% too narrow, by our tests."], "caution": "Some of these results are doubtful; see the notes after them.", "structure": {"cell": {"a": 6.577, "b": 6.656, "c": 6.823, "alpha": 85.2, "beta": 87.94, "gamma": 81.31}, "sites": [["Y", "2i", 0.2066, 0.2015, 0.0695], ["As", "2i", 0.3087, 0.7633, 0.7933], ["S", "2i", 0.079, 0.0348, 0.7386], ["S", "2i", 0.115, 0.5279, 0.7682], ["S", "2i", 0.3991, 0.7744, 0.0984], ["S", "2i", 0.4215, 0.2607, 0.3897]], "relaxed_in": "r²SCAN+rVV10", "starting_structure": "a calculated one from the Alexandria database"}, "values": {"sites": {"Y": {"Vzz_1e21_V_per_m2": -2.77, "asymmetry": 0.95}, "As": {"Vzz_1e21_V_per_m2": -4.62, "asymmetry": 0.17, "Vzz_axis": "towards a neighbouring S", "isotope": "75As", "quadrupole_coupling_size_MHz": 34.8, "highest_NQR_line_MHz": 17.5}, "S1": {"Vzz_1e21_V_per_m2": 19.5, "asymmetry": 0.09, "isotope": "33S", "quadrupole_coupling_size_MHz": 32.8, "highest_NQR_line_MHz": 16.4}, "S2": {"Vzz_1e21_V_per_m2": 20.3, "asymmetry": 0.06, "isotope": "33S", "quadrupole_coupling_size_MHz": 34.0, "highest_NQR_line_MHz": 17.0}, "S3": {"Vzz_1e21_V_per_m2": 19.3, "asymmetry": 0.1, "isotope": "33S", "quadrupole_coupling_size_MHz": 32.4, "highest_NQR_line_MHz": 16.2}, "S4": {"Vzz_1e21_V_per_m2": 22.4, "asymmetry": 0.11, "isotope": "33S", "quadrupole_coupling_size_MHz": 37.6, "highest_NQR_line_MHz": 18.8}}}, "ground_state": {"method": "r²SCAN+rVV10", "program": "dft", "energy_above_hull_meV_per_atom": 67, "magnetic_order": "none"}, "notes_on_the_results": {"notes": ["By Löwdin's projections, As's p orbital along the axis of Vzz holds 0.93 electrons, and the two across it 0.91 each on average. These counts move charge from anions to cations, so they compare only between sites with like neighbours, and to about 0.03 electron. In our tests an imbalance of under 0.2 electron followed the gradient poorly.", "Where the asymmetry is near 1, Vzz's sign and axis say little."]}, "run_times": {"this_property": ["r²SCAN+rVV10 single point with electric field gradients (12 atoms, 144 k-points): 13 s on 16 vCPUs (AMD EPYC).", "r²SCAN+rVV10 single point (12 atoms, 144 k-points): 15 s on 16 vCPUs (AMD EPYC).", "Together these used 7.5 vCPU-minutes."]}}